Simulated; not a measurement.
{"formula": "Li3Pu2Cl8", "space_group": "P-1", "property": "magnetic ground state among collinear orders", "method": {"name": "r²SCAN", "program": "dft", "known_error": "On compounds of Ce, Yb and the actinides in our tests, it told rightly whether a magnet has a net moment or is an antiferromagnet in 29 of 41, and gave moments to 30 of 43 that have no magnetic order."}, "notes": ["The moments are spins alone, and a site's is that within a sphere whose radius is about 0.4 of its atom's shortest bond.", "The values with spin–orbit coupling rest on a further run, with no atom moved and the spins started along c. All the others leave it out. A small change in an actinide's spin doesn't show that the coupling matters little.", "A partly filled 5f shell has several states in r²SCAN, and a calculation can end in one that is up to 0.1 eV per atom above the lowest, with another gap and another ranking of the magnetic orders. An order of the 5f electrons can distort a crystal far more here than it really does: in our tests it strained a cubic one by 3.5%. In our tests, r²SCAN put plutonium's dihalides, Pu₂Cl₅ and Pu₂Br₅ 50 to 150 meV per atom below mixtures of the metal and the trihalide. That is doubtful, since a study of the phase diagram of Pu and PuCl₃ found no lower chloride (Los Alamos report LADC-5728).", "The moments on plutonium are the spins alone, without the orbital moment, which opposes the spin and is usually as large or larger. The real moments on plutonium, and their order, may be quite different, or they may vanish. With five 5f electrons plutonium's real moment is about 1 μB at most, and with six it is zero, so a larger spin here doesn't mean a larger real moment.", "r²SCAN puts the filled 5f levels of plutonium too high and the empty ones too low, so the real gap may be much wider than r²SCAN's, as it was by 1.5 to 2 eV in our tests of three dioxides.", "With spin–orbit coupling a gap in r²SCAN is usually too narrow, so it needn't be nearer the real one than the gap without."], "caution": "Some of these results are doubtful; see the notes after them.", "values": {"magnetic_order": "ferromagnetic", "kind_of_order_is_decided_in_this_method": false, "net_moment_μB_per_formula_unit": 11.0, "magnetisation_T": 0.41, "site_moments_μB": {"Pu": 5.08}, "with_spin_orbit": {"sizes_of_spin_moments_μB": {"Pu": 4.93}, "net_spin_moment_μB_per_formula_unit": 10.72}, "without_it_on_the_same_k_points": {"sizes_of_spin_moments_μB": {"Pu": 5.08}, "net_spin_moment_μB_per_formula_unit": 11.0}, "list_of_orders_from_another_structure_or_filling": [{"order": "spins opposed in half of the Pu–Pu pairs at 4.48 Å, none at 6.26 Å and none at 6.42 Å", "energy_meV_per_magnetic_atom": -17.3}, {"order": "spins opposed in half of the Pu–Pu pairs at 4.48 Å, all at 6.26 Å and none at 6.42 Å", "energy_meV_per_magnetic_atom": -17.3}, {"order": "spins opposed in half of the Pu–Pu pairs at 4.48 Å, none at 6.26 Å and all at 6.42 Å", "energy_meV_per_magnetic_atom": -17.2}, {"order": "spins opposed in half of the Pu–Pu pairs at 4.48 Å, all at 6.26 Å and all at 6.42 Å", "energy_meV_per_magnetic_atom": -17.0}, {"order": "spins opposed in all of the Pu–Pu pairs at 4.48 Å, all at 6.26 Å and none at 6.42 Å", "energy_meV_per_magnetic_atom": -2.9}, {"order": "parallel spins", "energy_meV_per_magnetic_atom": 0}]}, "structure": {"cell": {"a": 6.458, "b": 7.412, "c": 7.724, "alpha": 116.24, "beta": 106.65, "gamma": 90.8}, "sites": [["Li", "1a", 0, 0, 0], ["Li", "2i", 0.4968, 0.2564, 0.9911], ["Pu", "2i", 0.1866, 0.7361, 0.4806], ["Cl", "2i", 0.0859, 0.6462, 0.7718], ["Cl", "2i", 0.0913, 0.1142, 0.7625], ["Cl", "2i", 0.4098, 0.0912, 0.211], ["Cl", "2i", 0.4364, 0.5962, 0.229]], "relaxed_in": "r²SCAN", "starting_structure": "a calculated one from the Alexandria database"}, "ground_state": {"method": "r²SCAN", "program": "dft", "energy_above_hull_meV_per_atom": 58}, "notes_on_the_results": {"notes": ["By their coarse meshes of k-points, the list's energies can be several meV off.", "The runs in the list of orders had another structure, spin state or filling of the orbitals than the ground state, so their energies don't measure the coupling of its spins.", "The crystal's relaxation began in space group C2/m with 13 atoms in the primitive cell, and didn't keep that symmetry.", "The magnetic order is undecided, since the lowest states are too close to rank with confidence. One of them has opposed spins and no net moment, and the values are for another.", "This is the lowest state found from 12 collinear starts. The list's distances and energies, per Pu, are from rougher runs with fewer k-points, on the structure to which parallel spins first relaxed. With the two compared states relaxed and with the full k-points, the best other state lies 0.4 meV per Pu higher. The list leaves out further states, from −2.9 up.", "Parallel spins gain 25 meV per Pu by a distortion that changes the crystal's symmetry, to which an opposed order led, and the comparison allows for that. Much of that gain may come from another filling of the f orbitals, and not from the atoms' moves."]}}